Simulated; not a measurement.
{"formula": "BaGaGeH", "space_group": "P3m1", "property": "Seebeck coefficient against doping and temperature", "of": {"carriers": "electrons"}, "method": {"name": "Boltzmann equation at a constant relaxation time, on r²SCAN's bands with spin–orbit coupling", "program": "The DFT code and BoltzTraP2 26.3.1", "known_error": "In our tests on 18 doped crystals with gaps under 1 eV in r²SCAN, it missed 76 measured coefficients by 24 μV/K in the median, and nine in ten by under 100."}, "notes": ["BoltzTraP2 interpolated the bands from 213 k-points that symmetry leaves distinct, and misses further points near the edges by about 3 meV.", "The undoped values hang on the gap, and the coefficient above all on the assumption that electrons and holes have the same relaxation time. At 300 and 600 K they hold only for a perfect crystal, since a real one's defects can outnumber so few carriers. At 300 K the coefficient can be tens of μV/K off, since the sums count no state over 18 kT from the Fermi level.", "Each mass is that of one parabolic band with as many electrons and the same conductivity or Seebeck coefficient. Those are of the electrons alone, and count the undoped crystal's own among them.", "The values without an axis are for grains of all orientations side by side.", "While one sign of carrier conducts, the coefficient depends on how the relaxation time changes with energy, and not on its length. The second set of values has scattering in proportion to the density of states, which in doped crystals missed measurements by more, nearly always falling short, and sometimes had the wrong sign.", "Doping only moves the Fermi level in the static crystal's bands, which is crude at 10²¹ per cm³. Phonon drag and polarons are left out, and whether the crystal can be so doped or so heated isn't calculated."], "caution": "Some of these results are doubtful; see the notes after them.", "structure": {"cell": {"a": 4.326, "c": 5.252}, "sites": [["Ba", "1a", 0, 0, 0], ["Ga", "1b", "1/3", "2/3", 0.4523], ["Ge", "1c", "2/3", "1/3", 0.5525], ["H", "1b", "1/3", "2/3", 0.1246]], "relaxed_in": "r²SCAN", "starting_structure": "a calculated one from the Materials Project"}, "values": {"net_doping_per_cm3": [1e+18, 1e+19, 1e+20, 1e+21], "seebeck_coefficient_microvolt_per_K": {"300 K": [-175, -92, -98, null], "600 K": [-356, -226, -160, null], "900 K": [-352, -337, -209, null]}, "seebeck_coefficient_with_scattering_by_density_of_states_microvolt_per_K": {"300 K": [-112, 4, 53, null], "600 K": [-220, -59, 43, null], "900 K": [-269, -139, -1, null]}, "seebeck_coefficient_by_axis_microvolt_per_K": {"a": {"300 K": [-175, -91, -96, null], "600 K": [-354, -223, -156, null], "900 K": [-356, -332, -204, null]}, "c": {"300 K": [-166, -100, -138, null], "600 K": [-391, -283, -211, null], "900 K": [-295, -405, -267, null]}}, "conductivity_over_relaxation_time_1e18_per_ohm_m_s": {"300 K": [0.49, 3.3, 16, null], "600 K": [0.31, 2.4, 15, null], "900 K": [0.36, 1.7, 13, null]}, "conductivity_over_relaxation_time_by_axis_1e18_per_ohm_m_s": {"a": {"300 K": [0.71, 4.8, 23, null], "600 K": [0.44, 3.4, 20, null], "900 K": [0.51, 2.4, 18, null]}, "c": {"300 K": [0.063, 0.37, 2.6, null], "600 K": [0.041, 0.34, 2.8, null], "900 K": [0.072, 0.32, 3.0, null]}}, "undoped_seebeck_coefficient_microvolt_per_K": {"300 K": -669, "600 K": -365, "900 K": -265}, "undoped_seebeck_coefficient_with_scattering_by_density_of_states_microvolt_per_K": {"300 K": -851, "600 K": -432, "900 K": -294}, "undoped_seebeck_coefficient_by_axis_microvolt_per_K": {"a": {"300 K": -683, "600 K": -378, "900 K": -276}, "c": {"300 K": -397, "600 K": -148, "900 K": -125}}, "undoped_conductivity_over_relaxation_time_1e18_per_ohm_m_s": {"300 K": 6.4e-05, "600 K": 0.026, "900 K": 0.27}, "undoped_conductivity_over_relaxation_time_by_axis_1e18_per_ohm_m_s": {"a": {"300 K": 9.1e-05, "600 K": 0.036, "900 K": 0.38}, "c": {"300 K": 9.7e-06, "600 K": 0.0043, "900 K": 0.061}}, "undoped_carriers_of_each_sign_per_cm3": {"300 K": 100000000000000.0, "600 K": 6.8e+16, "900 K": 1.2e+18}, "fermi_level_above_the_conduction_band_bottom_eV": {"300 K": [0.03, 0.16, 0.28, null], "600 K": [-0.05, 0.09, 0.25, null], "900 K": [-0.14, 0.0, 0.2, null]}, "conductivity_mass_in_electron_masses": {"300 K": [0.057, 0.085, 0.18, null], "600 K": [0.093, 0.12, 0.19, null], "900 K": [0.15, 0.17, 0.21, null]}, "seebeck_mass_in_electron_masses": {"300 K": [0.077, 0.15, 0.76, null], "600 K": [0.17, 0.28, 0.72, null], "900 K": [0.41, 0.47, 0.75, null]}, "highest_power_factor_over_relaxation_time_1e10_W_per_m_K2_s": {"300 K": 16, "600 K": 43, "900 K": 73}, "doping_at_that_power_factor_per_cm3": {"300 K": 1e+20, "600 K": 2e+20, "900 K": 4e+20}, "seebeck_coefficient_at_that_power_factor_microvolt_per_K": {"300 K": -88, "600 K": -120, "900 K": -137}, "with_a_coefficient_of_at_least_100_microvolt_per_K": {"highest_power_factor_over_relaxation_time_1e10_W_per_m_K2_s": {"300 K": 15}, "doping_at_that_power_factor_per_cm3": {"300 K": 9e+19}, "seebeck_coefficient_at_that_power_factor_microvolt_per_K": {"300 K": -100}}, "gap_of_these_bands_eV": 0.5}, "ground_state": {"method": "r²SCAN", "program": "dft", "energy_above_hull_meV_per_atom": 0, "magnetic_order": "none"}, "notes_on_the_results": {"notes": ["The undoped crystal's own electrons and holes change the coefficient by 10 μV/K or more up to 10¹⁸ per cm³ at 900 K, and the second set's often at heavier doping and lower temperature too. Those values hang on the gap, and on giving electrons and holes the same relaxation time. r²SCAN usually makes a gap too narrow. HSE06 gives these bands a gap of 0.81 eV.", "The bands have a gap of 0.50 eV, against a gap of 0.57 eV without spin–orbit coupling.", "Within 0.3 eV of their bottom, the conduction bands have minima at A (one valley), at Γ (one valley, 0.21 eV higher) and at M (3 valleys, 0.24 eV higher). Valleys with a barrier of under 15 meV between them count as one.", "A null Seebeck coefficient at one doping is where the Fermi level would lie over 0.5 eV beyond the gap, which wasn't calculated.", "The highest power factor is sought among the dopings of 10¹⁷ to 10²¹ per cm³ that give the coefficient the carriers' own sign, and leave the Fermi level within 0.5 eV of the gap. At 300 K its coefficient is under 100 μV/K in size, so the carriers' own conduction of heat would leave a poor thermoelectric.", "The remaining notes are on the crystal's structure and ground state.", "At its size, the gap in r²SCAN is typically 20 to 40% too narrow, by our tests, and can be under half the real one."]}, "run_times": {"this_property": ["r²SCAN+SOC single point with band energies, 3 runs (4 atoms, 288 k-points): from 13 s (bands at 60 k-points) to 33 s (bands at 63 k-points) on 4 vCPUs, summing to 68 s.", "r²SCAN+SOC single point with band energies (4 atoms, 288 k-points, bands at 106 k-points): 19 s on 16 vCPUs (Intel Xeon).", "BoltzTraP2, band interpolation and Boltzmann transport (4 atoms, 8 bands, 213 irreducible k-points): 23 s on 4 vCPUs (AMD EPYC).", "BoltzTraP2, band interpolation and search for valleys (4 atoms, 8 bands, 213 irreducible k-points): 33 s on 4 vCPUs (AMD EPYC).", "Together these used 13 vCPU-minutes."]}}